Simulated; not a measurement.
{"formula": "Cs2AgBiBr6", "space_group": "Fm-3m", "property": "the electronic and static permittivities, Born charges and optical vibrations at Γ", "method": {"name": "the dielectric response, starting from the crystal as relaxed in PBE+D3", "program": "our DFT code", "run_in": "PBE+D3", "as_run": ["Our DFT code calculated the response to a field and the vibrations at Γ by perturbation theory in PBE+D3, for the relaxed crystal. The k-mesh may be coarse for the vibrations. It wasn't refined further, since a small error in their forces would change the static permittivity by under 4%."], "by_quantity": ["birefringence: PBE+D3, of the electrons alone, at long wavelengths; in size", "refractive index: PBE+D3, of the electrons alone, at long wavelengths"], "in_general": "Perturbation theory gives the electronic permittivity and, except in most magnets, the Born charges. Where it can't take the ground state's functional, another stands in. Harmonic vibrations give the ions' part. Against measurements, r²SCAN's electronic permittivity was typically 5% off (HSE06's 2%), at worst 31% high or 66% low, and the top frequency 3%. Across 120 crystals, r²SCAN's static permittivity was typically 4% off below 20, and 21% above. Our DFT code gives the electrons' response and force constants. A repeat uses VASP. Our own scripts take slopes where runs give only forces or Berry phases, impose symmetry and sum rules, find the modes, and apply Gonze and Lee's formulas."}, "caution": "Some of these results are doubtful; see the notes after them.", "values": {"electronic_permittivity": 5.11, "static_permittivity": 13.8, "refractive_index": 2.261, "birefringence": 0, "lowest_optical_vibration_at_Γ_in_cm⁻¹": -19, "highest_vibration_at_Γ_without_the_longitudinal_shift_in_cm⁻¹": 173, "highest_vibration_at_Γ_with_the_longitudinal_shift_in_cm⁻¹": 175}, "structure": {"cell": {"a": 11.305}, "sites": [["Cs", "8c", 0.25, 0.25, 0.25], ["Ag", "4a", 0, 0, 0], ["Bi", "4b", 0.5, 0.5, 0.5], ["Br", "24e", 0.2473, 0, 0]], "relaxed_in": "PBE+D3", "starting_structure": "a calculated one from the Materials Project"}, "notes_on_the_results": {"notes": ["Our DFT code calculated the response to a field and the vibrations at Γ by perturbation theory in PBE+D3, for the relaxed crystal. The k-mesh may be coarse for the vibrations. It wasn't refined further, since a small error in their forces would change the static permittivity by under 4%.", "Electronic permittivity ε∞, with the ions held: 5.11. Well below the gap and above the vibrations, the mean gives a refractive index of 2.261.", "Born charges in e, as means over directions: Cs +1.35, Ag +1.85, Bi +4.80, Br −1.56 (principal values −3.14, −0.77 and −0.77).", "Static permittivity, with the ions free and the cell held: 13.8. Of the 8.64 that the ions add to the mean, 4.16 comes from the vibration at 50 cm⁻¹ (kinetic energy 66% Br and 22% Ag), 2.36 from that at 142 cm⁻¹ (71% Br and 28% Bi) and 2.11 from that at 35 cm⁻¹ (71% Cs and 11% Bi). No mean frequency of the polar vibrations is given, since the lowest vibration came out imaginary.", "Optical vibrations at Γ, without the longitudinal shift, in cm⁻¹: 19i (×3), 35 (×3), 35* (×3), 40 (×3), 50* (×3), 66 (×3), 97* (×3), 132 (×2), 142* (×3), 173. Those marked * are infrared-active. The lowest one's kinetic energy is 100% Br, and the highest one's 100% Br. With the field that a long polar wave brings, the highest frequency in any direction is 175 cm⁻¹, and that vibration's kinetic energy is 68% Br and 28% Bi.", "The lowest frequency is too near zero to tell whether the crystal would distort, since for such a vibration a real one under 20 cm⁻¹ can't be told from an imaginary one."], "on_the_method": {"caveats": ["No mean frequency of the polar vibrations is given, since the lowest vibration came out imaginary.", "The lowest frequency is too near zero to tell whether the crystal would distort, since for such a vibration a real one under 20 cm⁻¹ can't be told from an imaginary one."]}}, "run_times": {"this_calculation": ["Our DFT code, PBE+D3 DFPT Γ-point phonons, permittivity and Born charges with their ground state (10 atoms, 4×4×4 k-mesh, 4×4×4 k-mesh for the field's response in a reduced basis): 61 s on 16 vCPUs (AMD EPYC)."]}}